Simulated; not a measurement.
{"formula": "CsPbCl3", "space_group": "Pm-3m", "property": "relaxed structure and ground state", "method": {"name": "SCAN", "program": "VASP 6.6.1", "in_general": "The crystal is relaxed with density functional theory in VASP, a plane-wave PAW code, using SCAN, a meta-GGA functional, with spin. DFT starts from a learned potential's guess (PET-MAD or PET-OMat) where that lies near the starting structure, and from the starting structure too where the guess goes far. A few collinear magnetic orders are tried wherever a moment survives, and the relaxation keeps the starting symmetry unless such an order lowers it. All this is at 0 K, for perfectly ordered crystals, without zero-point energy, spin–orbit coupling, a Hubbard U or long-range dispersion forces. VASP gives the energies, forces and stresses, and our own optimiser moves the atoms and the cell, with the stress corrected for the finite cutoff.", "caveats": ["Spin–orbit coupling, which is left out, may narrow this gap. In our tests on 186 insulators with lead, pooled over methods from PBE and r²SCAN to hybrids and G₀W₀, it took 0.3 eV off the gap in the median, and up to 1.4."]}, "values": {"volume_Å3_per_atom": 36.05, "density_g_per_cm3": 4.11, "formation_energy_eV_per_atom": -1.729, "band_gap_eV": 2.35, "least_direct_gap_eV": 2.35, "magnetic_order": "none"}, "structure": {"cell": {"a": 5.649}, "sites": [["Cs", "1a", 0, 0, 0], ["Pb", "1b", 0.5, 0.5, 0.5], ["Cl", "3c", 0, 0.5, 0.5]], "relaxed_in": "SCAN", "starting_structure": "a calculated one from the Materials Project", "before_relaxation": {"space_group": "Pm-3m", "cell": {"a": 5.68}, "sites": [["Cs", "1a", 0, 0, 0], ["Pb", "1b", 0.5, 0.5, 0.5], ["Cl", "3c", 0, 0.5, 0.5]]}}, "notes_on_the_results": {"notes": ["Relaxed CsPbCl₃: space group Pm-3m, 5 atoms in the primitive cell, 36.05 Å³ per atom, 4.11 g/cm³", "Neighbours: Cs has 12 Cl at 3.99 Å [CsCl₁₂ cuboctahedron]. Pb has 6 Cl at 2.82 Å [PbCl₆ octahedron]. Cl has 2 Pb at 2.82 Å (180° apart) and 4 Cs at 3.99 Å.", "Formation energy: −1.729 eV per atom, from bcc Cs (space group Im-3m), fcc Pb (space group Fm-3m) and Cl₂ molecules.", "Magnetism: no moments survive from a start with parallel spins.", "Band gap (SCAN): 2.35 eV, direct, at R. Spin–orbit coupling, which is left out, may narrow this gap. In our tests on 186 insulators with lead, pooled over methods from PBE and r²SCAN to hybrids and G₀W₀, it took 0.3 eV off the gap in the median, and up to 1.4."]}, "run_times": {"this_calculation": ["VASP, SCAN single point (5 atoms, 32 k-points, spin-polarised, light settings): 47 s on 4 vCPUs (Intel Xeon).", "The learned potential PET-OMat, finite-difference Hessian to precondition DFT's relaxation, 2 runs (5 atoms): 10 s each on 4 vCPUs.", "VASP, SCAN relaxation, 2 runs (5 atoms, 3 steps): 77 s (32 k-points) and 1.8 min (108 k-points) on 4 vCPUs (Intel Xeon).", "VASP, SCAN single point with band energies (5 atoms, 54 k-points, bands at 48 k-points): 2.1 min on 4 vCPUs (Intel Xeon).", "Together these used 25 vCPU-minutes."]}}